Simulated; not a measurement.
{"formula": "SrCaIrZn", "space_group": "R3m", "property": "Bader charges", "method": {"name": "r²SCAN+rVV10, with Bader's analysis of the density", "program": "our DFT code", "known_error": "In our tests on over 100 crystals, our DFT code's and VASP's mean charges of an element differed by 0.01 e in the median, and by about 0.3 e at most, in perchlorates, where our DFT code's match a calculation with all the electrons."}, "notes": ["A Bader charge is not an oxidation state: in a salt it's usually smaller, and in an alloy it also counts how the atoms share the space.", "Our own script averages the atoms' charges, and gives any maximum of the density on a bond between two like atoms of a non-metal or metalloid to those atoms.", "Electrons between the atoms, as in an electride, count as an atom's unless the density has a maximum there.", "The values leave out spin–orbit coupling."], "structure": {"cell": {"a": 4.29, "c": 22.424}, "sites": [["Sr", "3a", 0, 0, 0], ["Ca", "3a", 0, 0, 0.1683], ["Ir", "3a", 0, 0, 0.7564], ["Zn", "3a", 0, 0, 0.4236]], "relaxed_in": "r²SCAN+rVV10", "starting_structure": "a calculated one from the Alexandria database"}, "values": {"mean_charges_e": {"Sr": 1.14, "Ca": 1.0, "Ir": -1.96, "Zn": -0.17}, "mean_basin_volumes_Å3": {"Sr": 29.2, "Ca": 29.2, "Ir": 40.2, "Zn": 20.5}}, "ground_state": {"method": "r²SCAN+rVV10", "program": "our DFT code", "energy_above_hull_meV_per_atom": 56, "magnetic_order": "none"}, "run_times": {"this_property": ["Our DFT code, r²SCAN+rVV10 single point with Bader charges (4 atoms, 2,048 k-points): 41 s on 4 vCPUs (AMD EPYC)."]}}